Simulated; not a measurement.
{"formula": "C4H3CuI2N2", "space_group": "P2_12_12_1", "property": "refractive index and optical absorption", "method": {"name": "r²SCAN+rVV10 by independent particles, moved to HSE06's gap, without excitons, local fields, phonons or spin–orbit coupling", "program": "dft", "known_error": "In our tests on 54 crystals with direct gaps over 1.2 eV, it missed the refractive index measured below the gap by 3% on average, while Abbe numbers were about a quarter too high, and absorption near the edge was often only half the measured."}, "notes": ["Local fields would lower the index and the absorption most for light polarised perpendicular to its chains. If p, d or f levels of I form a band edge, spin–orbit coupling mixes them, which can brighten a weak or forbidden transition, though not one that parity forbids, and can shrink the spread between polarisations.", "The onsets share the error of HSE06's gap. In our tests on 80 compounds of Cu or Ag, HSE06 missed the measured gap by 0.35 eV on average, and was usually too narrow.", "The remaining notes are on the crystal's structure and ground state.", "Another structure of this formula may hold other molecules, as an isomer does, and then isn't a form of the same compound.", "r²SCAN binds monovalent Cu in halides too weakly against divalent Cu and the metal, by 0.3 to 0.5 eV for each Cu atom in our tests against measurement. So it makes the real CuCl, CuBr and CuI unstable, and halides with less Cu too stable.", "r²SCAN+rVV10 puts Cu's and Ag's filled d levels too high, so such a compound's gap is typically 0.6 to 1.1 eV too narrow, and can close."], "caution": "Some of these results are doubtful; see the notes after them.", "structure": {"cell": {"a": 4.064, "b": 10.782, "c": 17.498}, "sites": [["Cu", "4a", 0.1599, 0.2206, 0.0474], ["C", "4a", 0.0011, 0.5766, 0.315], ["C", "4a", 0.0361, 0.4713, 0.2704], ["C", "4a", 0.2189, 0.8563, 0.1395], ["C", "4a", 0.2541, 0.9599, 0.0927], ["N", "4a", 0.0728, 0.8604, 0.2068], ["N", "4a", 0.1403, 0.0704, 0.1156], ["H", "4a", 0.0854, 0.6668, 0.2956], ["H", "4a", 0.1543, 0.476, 0.2149], ["H", "4a", 0.1296, 0.045, 0.5369], ["I", "4a", 0.0949, 0.3174, 0.6043], ["I", "4a", 0.1536, 0.1402, 0.9082]], "relaxed_in": "r²SCAN+rVV10", "starting_structure": "a measured one from the Crystallography Open Database"}, "values": {"refractive_index_at_long_wavelengths": 2.03, "electronic_permittivity": 4.13, "refractive_index_at_589_nm": 2.16, "refractive_index_at_589_nm_by_polarisation": {"along a": 1.96, "along b": 2.38, "along c": 2.1}, "birefringence_at_long_wavelengths": 0.326, "birefringence_at_589_nm": 0.424, "abbe_number": null, "onset_of_direct_absorption_at_1_per_μm_eV": 2.42, "onset_above_band_gap_eV": 0.39, "onset_of_direct_absorption_at_10_per_μm_eV": 3.43, "direct_absorption_at_589_nm_per_μm": 0, "efficiency_of_an_ideal_solar_cell_0.5_μm_thick_by_direct_absorption_percent": 10.2}, "ground_state": {"method": "r²SCAN+rVV10", "program": "dft", "energy_above_hull_meV_per_atom": 299, "magnetic_order": "none"}, "notes_on_the_results": {"notes": ["Every transition is moved up by 0.95 eV, which makes the least direct gap 2.41 eV, as in HSE06. The band gap in HSE06 is 2.03 eV, and without phonons nothing is absorbed between the two.", "The transition across r²SCAN+rVV10's least direct gap, at Γ, is weak: its Kane energy 2|p|²/m is 0.03 eV, as a mean over polarisations (0.00 along a, 0.07 along b and 0.01 along c). Several states lie at each end, and the Kane energy is summed over those at one end. The first transition at that point whose mean Kane energy is 1 eV or more lies 1.86 eV higher.", "Some polarisation reaches 1 per μm at 2.41 eV, and at 2.59 eV all of them do, a spread of 0.18 eV. By axis, it is first reached at 2.41 eV along a, 2.41 eV along b and 2.57 eV along c. In between, the strongest absorption falls back to 1.6 per μm, at 2.54 eV.", "Up to 9 eV, the mean ε₂, smoothed by 0.1 eV, has 5 peaks, of which the lowest in energy and the most prominent are 4.1 at 4.3 eV, 5.0 at 6.0 eV, 3.6 at 6.8 eV and 3.9 at 7.4 eV.", "The mean index rises by 0.1587 from 656 to 486 nm, for an Abbe number of 7.3, which doesn't count, since the crystal absorbs at or near those wavelengths.", "Sunlight (AM1.5G) offers 13.9 mA/cm² above the band gap of 2.03 eV, of which a film 500 nm thick on a mirror, with no reflection at its front, absorbs 6.5 by direct transitions. With only the radiative loss of a perfect absorber with that gap, a film's efficiency would be 10.2%. With so indirect a gap a real film also absorbs with a phonon's help, as silicon does, and could be far more efficient.", "Spin–orbit coupling, which is left out, narrows the least direct gap by 0.06 eV, and may move the onsets by as much.", "The remaining notes are on the crystal's structure and ground state.", "Its volume ends 6% smaller than in the measured structure from which it began. The calculation leaves out thermal and zero-point expansion.", "Another structure of this formula, a measured one (COD 4313430) in space group P2_1/c, lies 15 meV per atom below the crystal."]}, "run_times": {"this_property": ["HSE06 single point with band energies (48 atoms, 12 k-points, bands at 4 k-points): 86 s on 32 vCPUs (Intel Xeon).", "r²SCAN+rVV10 single point with independent-particle optics (48 atoms, 24 k-points, 321 bands, k·p interpolation between the k-points): 2.0 min on 16 vCPUs (Intel Xeon).", "r²SCAN+rVV10 single point with independent-particle optics (48 atoms, 24 k-points, 1 k-point for the optics, 63 empty bands): 1.7 min on 16 vCPUs (Intel Xeon).", "Together these used 1.8 vCPU-hours."]}}